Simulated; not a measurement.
{"formula": "Sb2S3", "space_group": "Pnma", "property": "point defect", "of": {"defect": "P on S's site", "site": ["S", "4c", 0.376, 0.25, 0.5607]}, "method": {"name": "HSE06 supercell at one k-point, with the atoms relaxed from where r²SCAN+rVV10 left them after a search in PBEsol, and corrected for its size, with r²SCAN+rVV10's changes of energy in a larger supercell of 120 atoms", "program": "VASP 6.6.1, with our DFT code for the band gap and the permittivities, and pydefect 0.10.1 for the correction", "known_error": "Only two deep acceptors' levels were checked, which were 0.06 and 0.13 eV deeper than measured; those tests had no larger supercell and no relaxation in the hybrid."}, "notes": ["Charges from +3 to −1 were calculated, in a supercell of 60 atoms whose images lie 11.2 Å apart. There, at one mean-value k-point, away from Γ, VASP relaxed 64 defect structures with PBEsol, and then, with r²SCAN+rVV10, the best at each charge that the defect held. A relaxation stops, often at its first step in the second functional, once it is predicted to gain under 4 meV more in the first or 8 meV in the second, and that gain is counted. One that runs out of steps may have up to 50 meV left. The size correction (after Kumagai and Oba) uses a static permittivity of 11 to 124 by axis. Each of three sites of S had its own search through the charges. The numbers here are for the site S3, on which the defect costs least in r²SCAN+rVV10, to within 0.05 eV, at a charge of +1.", "The remaining notes are on the crystal's structure and ground state.", "The gap in r²SCAN+rVV10 is typically 20 to 30% too narrow, by our tests."], "caution": "The crystal's structure or ground state is in some doubt; see the notes after the results.", "structure": {"cell": {"a": 11.472, "b": 3.841, "c": 11.215}, "sites": [["Sb", "4c", 0.029, 0.25, 0.1734], ["Sb", "4c", 0.3525, 0.25, 0.9652], ["S", "4c", 0.0496, 0.25, 0.6224], ["S", "4c", 0.2048, 0.25, 0.3092], ["S", "4c", 0.376, 0.25, 0.5607]], "relaxed_in": "r²SCAN+rVV10", "starting_structure": "a measured one from the Crystallography Open Database"}, "values": {"host_band_gap_eV": 1.83, "stable_charges": [3, 1, -1], "transition_levels": [{"charges": "+3/+1", "above_valence_band_eV": 0.8, "below_conduction_band_eV": 1.04}, {"charges": "+1/-1", "above_valence_band_eV": 0.93, "below_conduction_band_eV": 0.91}]}, "ground_state": {"method": "r²SCAN+rVV10", "program": "our DFT code", "energy_above_hull_meV_per_atom": 0, "magnetic_order": "none"}, "notes_on_the_results": {"notes": ["VASP then relaxed the perfect cell and five of the defect's structures in HSE06, on the same lattice but without dispersion forces. The perfect cell's atoms moved by up to 0.04 Å, which gained 0.26 eV, and the defect's structures were given the same moves beforehand. The valence-band top is the perfect cell's highest level, moved by r²SCAN's step from its k-point to the true top. The gap of 1.83 eV is HSE06's by our DFT code on r²SCAN's structure, plus the 0.01 eV by which relaxing widened it at the cell's k-point. These values leave out spin–orbit coupling, which narrows the ground state's gap by 0.05 eV.", "With r²SCAN+rVV10, VASP also relaxed the states that are stable or nearly so in a larger supercell, of 120 atoms whose images lie 16.0 Å apart, and corrected them likewise. That changed their energies by −0.21 eV at +3, −0.03 eV at +2, −0.05 eV at +1, −0.01 eV at 0 and 0.00 eV at −1. HSE06 wasn't run in that cell, and its energies at those charges are given the same changes.", "As the Fermi level rises through the gap, the defect's charge goes from +3 to +1, then −1. (+3/+1) lies 0.80 eV above the valence-band top and 1.04 eV below the conduction-band bottom. It takes more than one electron at once (negative U), and there the charge +2 lies 0.54 eV higher. (+1/−1) lies 0.93 eV above the valence-band top and 0.91 eV below the conduction-band bottom. It takes more than one electron at once (negative U), and there the charge 0 lies 0.52 eV higher.", "Counting from the valence-band top, the study from r²SCAN+rVV10's energies, in HSE06's gap of 1.82 eV on r²SCAN's structure, has (+3/+1) at 0.68 eV; (+1/−1) at 0.83 eV.", "At a charge of −1, it has 3 Sb at 2.57 to 2.66 Å, where S had 2 Sb at 2.52 Å. At a charge of +1, it has 1 S at 2.13 Å and 2 Sb at 2.53 to 2.67 Å, where S had 2 Sb at 2.52 Å, and lies 0.6 Å off the site, and one S atom has moved 0.9 Å towards the defect's site. At a charge of +3, it has 2 S at 2.07 to 2.14 Å and 1 Sb at 2.60 Å, where S had 2 Sb at 2.52 Å (of which 1 Sb is now 3.05 Å away), and lies 2.1 Å off the site, and one Sb atom has moved 1.6 Å away from the defect's site.", "The defect's own relaxation in HSE06 gained 0.08 eV at +3, 0.05 eV at +2, 0.03 eV at +1, 0.02 eV at 0 and 0.05 eV at −1.", "The levels on the other sites are only for information, and are from r²SCAN+rVV10's energies in the first supercell, counted from HSE06's valence-band top. On S1 it costs 0.04 eV less in mid-gap, and has (+1/−1) at 0.55 eV. On S2 it costs 0.03 eV less in mid-gap, and has (+1/−1) at 0.57 eV.", "At a charge of +3 it has moved so far that it is really an interstitial beside a vacancy. Only the nearest neighbours are listed, so longer bonds may be left out. An element's sites are numbered in the order in which the structure lists them.", "The remaining notes are on the crystal's structure and ground state.", "Only estimates put some other structures of this formula higher, so one may still be lower. They rest partly on a stored DFT result in ABINIT's r²SCAN, shifted by a fit to the scale of our DFT code's r²SCAN+rVV10, and partly on a structure that a learned potential relaxed, and DFT didn't."]}, "run_times": {"this_property": ["Our DFT code, r²SCAN single point, 2 runs (20 atoms): 10 s (20 k-points) and 14 s (90 k-points) on 4 vCPUs.", "Our DFT code, r²SCAN single point with band energies, 6 runs (20 atoms): from 13 s (48 k-points, bands at 4 k-points) to 35 s (20 k-points, bands at 16 k-points) on 4 vCPUs, summing to 2.1 min.", "Our DFT code, HSE06 single point with band energies (20 atoms, 32 k-points, bands at 2 k-points): 1.9 min on 32 vCPUs (AMD EPYC).", "Our DFT code, r²SCAN DFPT Γ-point phonons, permittivity and Born charges with their ground state (20 atoms, 32 k-points, further k-points of its own for the field's response): 2.3 min on 16 vCPUs (AMD EPYC).", "Our DFT code, r²SCAN DFPT Γ-point phonons with their ground state (20 atoms, 126 k-points): 2.0 min on 16 vCPUs (AMD EPYC).", "pydefect, finite-size charge corrections, 70 runs: 2 to 4 s each on 4 vCPUs, summing to 2.8 min.", "Its runs, timed or not, include those on the perfect crystal, and the semilocal search for the defect's structures."]}}